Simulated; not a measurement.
{"series": "Guests in Ni₃Al, on the Ni site", "what_changes": "the guest", "about": "These values are gathered from the members' own records, and the series may have further members that aren't given here. A pair of members is compared in the methods that have both. The methods disagree on it if two put it in opposite orders, each by more than any stated margin, and it's otherwise too close to tell if one is within that margin. Signs are counted likewise. A percentage is null where the mean size is within the margin. Agreement between methods doesn't show that they're right.", "quantities": [{"quantity": "the solution energy from the guest's element, with the replaced atom going to its own pure element, in eV", "methods_and_checks": ["The other methods are single points. These solution energies haven't been checked against measurements."]}, {"quantity": "the migration barrier of the guest and a vacancy as a pair, along the easiest direction, in eV"}, {"quantity": "the activation energy at a fixed concentration of vacancies, in eV"}, {"quantity": "the binding energy of the lowest pair of the guest and a vacancy, positive where they attract, in eV"}]}